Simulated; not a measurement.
{"formula": "Sr2MgOsO6", "space_group": "I4/m", "property": "band gap", "method": {"name": "HSE06, without phonons or spin–orbit coupling", "program": "dft", "known_error": "In our one test on a magnet of a 4d or 5d metal HSE06's gap was about 2 eV wider than the measured one, and in 44 magnetic insulators of 3d metals it missed by 0.7 eV on average."}, "notes": ["HSE06 with spin–orbit coupling isn't set up here for magnets.", "Spin–orbit coupling, which is left out, may change this gap.", "Coordinates of k are in the reciprocal axes of the conventional cell.", "The remaining notes are on the crystal's structure and ground state.", "Without a U, r²SCAN can turn an insulating oxide or halide with moments into a metal.", "The magnetic orders were compared without spin–orbit coupling, which is strong on Os, and can change which is lowest.", "r²SCAN can give a metal moments that are too large, or that the real one lacks, and can choose the wrong order."], "caution": "Some of these results are doubtful; see the notes after them.", "values": {"band_gap_eV": 0.15, "gap_type": "direct", "valence_top_at": "zone-boundary point k = (0, 0, 1)", "conduction_bottom_at": "zone-boundary point k = (0, 0, 1)", "least_direct_gap_eV": 0.15, "band_gap_with_spin_orbit_eV": null}, "structure": {"cell": {"a": 5.548, "c": 7.934}, "sites": [["Sr", "4d", 0, 0.5, 0.25], ["Mg", "2a", 0, 0, 0], ["Os", "2b", 0, 0, 0.5], ["O", "4e", 0, 0, 0.258], ["O", "8h", 0.2286, 0.2873, 0]], "relaxed_in": "r²SCAN", "starting_structure": "a calculated one from the Materials Project"}, "ground_state": {"method": "r²SCAN", "program": "dft", "energy_above_hull_meV_per_atom": 0, "band_gap_eV": 0.0, "band_gap_with_spin_orbit_eV": 0.0, "magnetic_order": "ferromagnetic"}, "notes_on_the_results": {"notes": ["Both edges belong to the majority spin.", "HSE06 can hold up moments and open a false gap in a compound of a 4d or 5d metal that is really a metal, as many ruthenates and molybdates are.", "The remaining notes are on the crystal's structure and ground state.", "The Os ions lie on a symmetry axis and, by a rough count from the net moment, may have their d level partly filled. Uniform strains that split it led to no clearly lower state, but no run started from a Jahn–Teller distortion that alternates from ion to ion. So r²SCAN could have missed a gap that needs such a distortion, or an order of the orbitals or charges."]}, "run_times": {"this_property": ["HSE06 single point with band energies, 2 runs (10 atoms, 5×5×5 k-mesh, spin-polarised): 42 s (bands at 7 k-points) and 46 s (bands at 3 k-points) on 16 vCPUs (AMD EPYC).", "PBEsol+U single point, 4 runs (10 atoms, 3×3×3 k-mesh, spin-polarised): 7 to 13 s each on 4 vCPUs (Intel Xeon), summing to 35 s.", "PBEsol+U search for the lowest filling of the orbitals (10 atoms, 3×3×3 k-mesh, spin-polarised, light settings): 56 s on 4 vCPUs (Intel Xeon).", "HSE06 single point with band energies (10 atoms, 5×5×5 k-mesh, bands at 7 k-points, spin-polarised): 2.7 min on 16 vCPUs (AMD EPYC).", "Together these used 73 vCPU-minutes."]}}